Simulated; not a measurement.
{"material": "amorphous SiO₂/largely crystalline HfO₂ with an oxide layer of B", "family": "dipole layers between amorphous silica and largely crystalline hafnia", "design": {"dopant": "B", "codopant": null, "share": 50}, "added_cations_1e14_per_cm2": {"B": 7.26}, "method": "Learned potentials made this structure. NEP89 quenched the two films, and PET-MAD relaxed them, and then, with every mass set to 25 u, melted the middle of the stack at 5000 K, held it at 3200 K for 4.5 ps, cooled it to 1400 K in 9 ps and then to 100 K, and relaxed it. r²SCAN at 500 eV (PAW, Γ point, dipole correction) then relaxed it for up to 12 steps, towards 0.12 eV/Å. Atoms tagged 0 stayed where the potentials put them, and those tagged 2 moved as one body. A threshold shift is the vacuum step of a blank, which is the same stack with a layer of HfO₂, less this stack's.", "check_against_measurements": "This method missed its check: for six elements, differences between mean shifts were 0.32 V off, where 0.25 was allowed and predicting no change gives 0.44. That supports a large change's direction, and not its size. The other quantities are unchecked. No measured shift was compared for B.", "limits": "There is no silicon channel, gate metal or fixed charge, and the layer was put at the interface by hand. The potentials have no explicit long-range electrostatics. PET-MAD's energies favour large dipoles more than r²SCAN's do, so it probably exaggerates differences between layers. The slab's free faces can set its gap.", "note": "This is one small glass. Its step scatters by about 0.8 V from glass to glass, so only the mean of many is a prediction. A state's shares are as the DFT code divides it among the atoms, and another division would give other shares.", "caution": "Some of these results are doubtful; see the notes after them.", "zero_of_the_shifts": "The blank only adds HfO₂ to HfO₂, which should shift nothing, yet its vacuum step lies 0.26 ± 0.05 V from that of the stack with no layer, for an unknown cause. So the zero of these shifts is unsure by about that much, and those from the blank were mostly more negative than the measured ones. This layer's mean shift is negative from the blank and positive from the stack with no layer, so the calculation doesn't show which way it moves a threshold.", "threshold_shift_of_all_cells_V": {"mean": -0.07, "standard_error": 0.08, "cells": 127, "mean_from_the_stack_with_no_layer": 0.189}, "r2SCAN": {"vacuum_step_hafnia_less_silica_eV": -2.035, "slab_gap_eV": 3.806, "highest_filled_state_shares": {"O": 0.93, "Si": 0.0, "Hf": 0.05, "B": 0.02}, "lowest_empty_state_shares": {"O": 0.39, "Si": 0.0, "Hf": 0.61, "B": 0.0}, "threshold_shift_V": 1.151, "largest_force_left_eV_per_angstrom": 0.093, "dopants": {"B": {"effective_coordination_number": 2.97, "oxygen_bond_angstrom": 1.369, "share_of_its_oxygens_on_Si": 0.1, "share_of_its_oxygens_on_Hf": 0.76}}, "Si_O_Si_bridges": 47, "oxygens_on_one_Si": 2, "O_O_bonds": 0}, "structure_from_the_learned_potentials": {"cell_angstrom": [10.5, 10.5, 29.0], "elements": "O Si O O O O Si O O O Si O O Si O O Si Si Si O O Si O O O Si Si O Si O O O Si O O Si Si O O Si O Si O Si O O O O Si Si O O Si O O Si O O Si O O O O O O O Si O O O Si O O O Hf O O O O O Hf O O Hf O O Hf O O O Hf O O O Hf O O O Hf O Hf O O O O O O O O O O O Hf O O Hf Hf Hf O O Hf O O Hf Hf Hf Hf Hf Hf Hf O O O Hf Hf Hf O O O O O O Hf O O O B B B O B O O B O B O O B B O O O O", "tags": "01001000101100110111010010110011010010011000100000010010000101110110111111221222111211221221211221211122211212222211212222212122211111112111121211111111111111111111", "positions_angstrom": [[7.891, 5.193, 6.526], [9.301, 1.911, 10.588], [6.822, 0.282, 8.256], [1.609, 0.13, 8.207], [1.897, 1.51, 10.469], [0.536, 1.276, 6.085], [8.693, 3.921, 7.191], [8.406, 7.182, 8.228], [3.523, 8.953, 12.06], [0.491, 7.145, 8.12], [8.832, 4.73, 10.286], [7.79, 1.805, 10.061], [2.058, 3.404, 5.576], [9.74, 7.282, 9.166], [9.696, 6.115, 10.308], [7.079, 8.923, 10.113], [4.563, 2.6, 8.465], [2.209, 8.426, 11.249], [3.407, 4.89, 11.865], [7.315, 5.022, 10.736], [5.439, 8.671, 7.96], [9.908, 9.56, 11.271], [3.94, 5.146, 5.438], [1.858, 6.798, 5.847], [5.212, 6.596, 9.876], [4.308, 0.776, 6.136], [6.057, 5.96, 11.137], [1.026, 9.523, 11.475], [6.03, 9.64, 9.11], [7.02, 7.79, 6.053], [6.066, 9.713, 12.381], [3.994, 1.009, 12.109], [7.302, 1.797, 8.522], [9.802, 8.758, 9.844], [4.41, 7.724, 5.692], [0.564, 7.515, 6.524], [7.159, 8.676, 11.725], [9.622, 7.086, 5.896], [4.414, 2.258, 5.388], [3.22, 2.093, 11.196], [9.596, 0.655, 11.55], [1.221, 1.483, 9.009], [6.127, 2.892, 8.563], [3.434, 6.524, 6.174], [5.02, 5.052, 11.986], [3.928, 3.719, 7.51], [5.436, 10.142, 5.779], [4.317, 1.161, 7.728], [8.194, 6.815, 6.647], [3.628, 3.622, 5.922], [8.135, 2.38, 7.238], [1.536, 7.105, 11.86], [0.884, 2.815, 6.506], [3.536, 6.479, 7.784], [10.139, 1.571, 9.247], [1.424, 10.497, 6.585], [8.848, 4.271, 8.751], [2.868, 0.084, 5.848], [5.616, 8.594, 6.343], [9.492, 3.457, 11.112], [0.703, 9.109, 6.266], [6.66, 7.172, 12.028], [2.9, 3.372, 12.099], [4.852, 10.183, 10.081], [10.112, 3.799, 6.417], [4.096, 2.64, 9.974], [3.631, 6.603, 9.402], [1.507, 2.741, 8.022], [3.01, 5.402, 10.347], [8.713, 8.881, 12.178], [4.635, 10.079, 11.699], [2.806, 7.972, 9.796], [0.976, 3.45, 17.488], [1.22, 6.41, 17.922], [10.171, 0.689, 22.083], [8.424, 10.073, 21.796], [10.131, 0.949, 19.859], [6.672, 9.751, 23.608], [8.422, 7.349, 21.604], [8.419, 2.1, 21.596], [7.715, 7.742, 16.323], [3.282, 3.211, 19.281], [8.727, 4.313, 14.966], [4.921, 8.604, 23.185], [10.126, 6.129, 19.935], [5.764, 7.256, 16.345], [1.42, 8.605, 23.189], [1.42, 4.827, 21.799], [9.738, 8.52, 16.555], [4.92, 10.074, 21.793], [8.42, 3.351, 23.183], [6.007, 3.628, 19.42], [8.421, 4.824, 21.796], [8.478, 6.658, 14.876], [8.414, 7.314, 19.532], [3.172, 2.058, 23.552], [3.175, 7.31, 23.561], [6.655, 6.279, 19.936], [6.671, 5.938, 22.087], [3.169, 0.704, 19.92], [10.098, 9.898, 17.922], [2.901, 8.897, 19.282], [4.918, 4.826, 21.797], [6.668, 7.31, 23.556], [6.67, 2.059, 23.55], [3.114, 6.058, 20.018], [2.757, 5.632, 13.16], [4.917, 7.351, 21.601], [4.853, 10.185, 18.698], [4.918, 2.1, 21.596], [10.167, 2.057, 23.555], [1.42, 10.075, 21.796], [3.17, 0.689, 22.081], [1.417, 7.353, 21.606], [1.286, 7.214, 14.179], [8.611, 2.223, 19.447], [8.422, 8.603, 23.187], [1.435, 2.359, 19.355], [3.169, 9.751, 23.609], [1.417, 2.102, 21.599], [4.919, 3.351, 23.182], [10.172, 9.75, 23.612], [10.168, 7.308, 23.564], [1.614, 7.438, 19.569], [10.17, 5.941, 22.09], [1.289, 7.39, 16.101], [1.419, 3.353, 23.184], [6.672, 0.688, 22.081], [3.169, 5.941, 22.089], [6.704, 10.427, 17.779], [8.587, 3.564, 17.804], [4.567, 5.677, 17.542], [6.847, 1.054, 19.818], [8.61, 2.703, 16.022], [4.92, 5.291, 19.361], [4.927, 2.007, 19.373], [6.67, 4.499, 23.61], [8.517, 6.336, 17.806], [7.834, 8.912, 18.503], [10.299, 3.519, 19.666], [3.294, 7.202, 16.228], [10.17, 4.498, 23.612], [10.153, 5.029, 18.104], [3.169, 4.499, 23.612], [7.043, 9.624, 16.083], [6.877, 2.028, 15.377], [3.644, 10.005, 19.292], [4.526, 6.752, 16.646], [1.841, 6.638, 13.107], [10.498, 2.142, 15.715], [3.283, 1.882, 15.728], [10.364, 8.615, 19.375], [3.085, 0.606, 16.247], [5.676, 2.019, 15.978], [2.283, 2.777, 15.639], [9.209, 5.568, 15.217], [1.306, 0.841, 17.887], [10.377, 5.665, 15.991], [1.06, 2.788, 16.26], [2.032, 0.116, 16.942], [4.524, 2.219, 15.294], [1.499, 9.378, 16.812], [5.632, 1.75, 17.361], [8.583, 0.943, 17.704]]}, "structure_after_r2SCAN": {"cell_angstrom": [10.5, 10.5, 29.0], "elements": "O Si O O O O Si O O O Si O O Si O O Si Si Si O O Si O O O Si Si O Si O O O Si O O Si Si O O Si O Si O Si O O O O Si Si O O Si O O Si O O Si O O O O O O O Si O O O Si O O O Hf O O O O O Hf O O Hf O O Hf O O O Hf O O O Hf O O O Hf O Hf O O O O O O O O O O O Hf O O Hf Hf Hf O O Hf O O Hf Hf Hf Hf Hf Hf Hf O O O Hf Hf Hf O O O O O O Hf O O O B B B O B O O B O B O O B B O O O O", "tags": "01001000101100110111010010110011010010011000100000010010000101110110111111221222111211221221211221211122211212222211212222212122211111112111121211111111111111111111", "positions_angstrom": [[7.891, 5.193, 6.526], [9.3, 1.904, 10.588], [6.822, 0.282, 8.256], [1.609, 0.13, 8.207], [1.892, 1.483, 10.474], [0.536, 1.276, 6.085], [8.693, 3.921, 7.191], [8.406, 7.182, 8.228], [3.544, 8.973, 12.12], [0.491, 7.145, 8.12], [8.87, 4.734, 10.28], [7.79, 1.808, 10.061], [2.058, 3.404, 5.576], [9.74, 7.282, 9.166], [9.752, 6.112, 10.304], [7.075, 8.916, 10.112], [4.563, 2.6, 8.465], [2.204, 8.364, 11.432], [3.473, 4.833, 11.862], [7.36, 5.071, 10.7], [5.439, 8.671, 7.96], [9.894, 9.535, 11.279], [3.94, 5.146, 5.438], [1.858, 6.798, 5.847], [5.181, 6.586, 9.874], [4.308, 0.776, 6.136], [6.068, 5.945, 11.101], [0.994, 9.446, 11.526], [6.03, 9.64, 9.11], [7.02, 7.79, 6.053], [6.08, 9.728, 12.381], [4.019, 1.019, 12.103], [7.302, 1.797, 8.522], [9.781, 8.76, 9.841], [4.41, 7.724, 5.692], [0.564, 7.515, 6.524], [7.143, 8.666, 11.721], [9.622, 7.086, 5.896], [4.414, 2.258, 5.388], [3.212, 2.078, 11.191], [9.591, 0.632, 11.535], [1.221, 1.483, 9.009], [6.127, 2.892, 8.563], [3.434, 6.524, 6.174], [5.093, 4.935, 11.902], [3.928, 3.719, 7.51], [5.436, 10.142, 5.779], [4.317, 1.161, 7.728], [8.194, 6.815, 6.647], [3.628, 3.622, 5.922], [8.135, 2.38, 7.238], [1.588, 7.193, 12.339], [0.884, 2.815, 6.506], [3.536, 6.479, 7.784], [10.139, 1.575, 9.246], [1.424, 10.497, 6.585], [8.848, 4.271, 8.751], [2.868, 0.084, 5.848], [5.616, 8.594, 6.343], [9.5, 3.451, 11.112], [0.703, 9.109, 6.266], [6.612, 7.169, 12.024], [2.881, 3.349, 12.1], [4.84, 10.155, 10.082], [10.112, 3.799, 6.417], [4.08, 2.635, 9.969], [3.594, 6.57, 9.422], [1.507, 2.741, 8.022], [2.991, 5.364, 10.379], [8.696, 8.852, 12.182], [4.643, 10.084, 11.703], [2.713, 7.858, 9.957], [1.432, 2.7, 18.091], [1.694, 5.714, 18.508], [10.657, -0.006, 22.705], [8.909, 9.378, 22.418], [10.622, 0.241, 20.476], [7.157, 9.056, 24.23], [8.908, 6.655, 22.226], [8.905, 1.405, 22.219], [8.178, 7.014, 16.927], [3.741, 2.492, 19.921], [9.241, 3.573, 15.645], [5.406, 7.909, 23.807], [10.631, 5.406, 20.549], [6.231, 6.478, 16.891], [1.906, 7.91, 23.811], [1.906, 4.132, 22.421], [10.142, 7.863, 17.166], [5.406, 9.379, 22.416], [8.906, 2.656, 23.805], [6.466, 2.919, 20.016], [8.907, 4.13, 22.419], [8.952, 5.921, 15.489], [8.9, 6.587, 20.139], [3.658, 1.363, 24.174], [3.661, 6.615, 24.183], [7.143, 5.551, 20.561], [7.156, 5.244, 22.71], [3.638, -0.014, 20.552], [10.586, 9.192, 18.519], [3.336, 8.19, 19.909], [5.404, 4.131, 22.42], [7.153, 6.616, 24.178], [7.156, 1.364, 24.173], [3.589, 5.366, 20.641], [3.002, 5.579, 13.218], [5.403, 6.656, 22.223], [5.315, 9.444, 19.348], [5.404, 1.405, 22.219], [10.653, 1.362, 24.178], [1.906, 9.38, 22.418], [3.656, -0.006, 22.704], [1.903, 6.658, 22.228], [1.636, 6.822, 14.687], [9.092, 1.511, 20.064], [8.908, 7.908, 23.809], [1.912, 1.629, 19.977], [3.655, 9.056, 24.231], [1.903, 1.407, 22.221], [5.405, 2.656, 23.805], [10.658, 9.055, 24.234], [10.654, 6.613, 24.187], [2.068, 6.707, 20.174], [10.656, 5.246, 22.713], [1.789, 6.661, 16.618], [1.905, 2.658, 23.807], [7.158, -0.007, 22.703], [3.655, 5.246, 22.712], [7.156, 9.689, 18.406], [9.074, 2.831, 18.423], [5.023, 4.996, 18.18], [7.318, 0.36, 20.452], [9.076, 1.945, 16.656], [5.398, 4.592, 19.989], [5.399, 1.299, 19.995], [7.156, 3.804, 24.232], [9.029, 5.609, 18.409], [8.199, 8.137, 19.138], [10.79, 2.806, 20.285], [3.764, 6.388, 16.708], [10.656, 3.803, 24.235], [10.658, 4.317, 18.707], [3.654, 3.804, 24.234], [7.45, 8.885, 16.715], [7.333, 1.278, 16.041], [4.102, 9.284, 19.928], [4.994, 5.99, 17.197], [2.068, 6.536, 13.441], [10.952, 1.319, 16.38], [3.734, 1.112, 16.313], [10.798, 7.888, 19.961], [3.536, -0.172, 16.805], [6.114, 1.27, 16.605], [2.73, 2.006, 16.251], [9.707, 4.847, 15.827], [1.822, 0.087, 18.502], [10.906, 4.975, 16.546], [1.513, 2.002, 16.883], [2.51, -0.652, 17.541], [4.977, 1.464, 15.893], [1.97, 8.606, 17.431], [6.032, 1.008, 17.985], [9.042, 0.206, 18.336]]}, "notes_on_the_results": {"known_limit": "The melt's height was fixed by an assumed volume for each oxide, mostly near its crystal's, so the added thickness largely repeats that input, and says little about which volumes suit a glass. Also, the blank's own HfO₂ opens about two Si–O–Si bridges a cell, and leaves about four more oxygens on one Si, so a gain in bridges against the blank needn't mean that a layer makes any. "}, "run_times": ["melt and quench of 2 cells with the learned potential PET-MAD, 64 runs (164 atoms): 2,351 to 4,803 s each on 4 vCPUs (AMD EPYC, Intel Xeon).", "r²SCAN relaxation, 128 runs (164 atoms): 96 to 655 s each on 16 vCPUs (AMD EPYC, Intel Xeon).", "HSE06 single point, 4 runs (164 atoms): 414 to 902 s each on 16 vCPUs (AMD EPYC, Intel Xeon)."]}